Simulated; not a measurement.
{"formula": "HgTi(AsO4)2", "space_group": "C2/m", "property": "relaxed structure and formation energy", "method": {"name": "r²SCAN", "program": "dft", "known_error": "On oxides and halides in our tests, it missed measured formation enthalpies by 0.07 eV per atom and volumes by 1% on average. Its competing phases and elements may have used any of our builds. Put on one zero, their energies agreed within 0.13 meV per atom in nine of ten, but about one magnetic run in fifty ended in another state."}, "notes": ["A learned potential took the relaxation's first steps, and DFT finished it. No distortion of lower symmetry was looked for, except any that an order of spins or orbitals brings, so the crystal may be unstable against one.", "The values with spin–orbit coupling rest on a further run, with no atom moved. All the others leave it out.", "The hull is built from a list of measured and predicted phases of these elements, in the same method. Most of those were relaxed by a learned potential and then loosely by DFT, which in a few left the potential's cell as it was.", "In our tests the cohesive energies of 22 transition metals missed by 0.4 eV per atom on average, and a compound carries its elements' errors in proportion.", "A label such as O1 counts that element's sites, in the structure's order.", "Through its 6 O, Hg shares edges with 2 Ti, and corners with 6 As. Through its 6 O, Ti shares edges with 2 Hg, and corners with 6 As. Through its 4 O, As shares corners with 3 Hg and 3 Ti.", "Our list of phases has no other structure of this formula, so none was compared.", "The gap in r²SCAN is typically 20 to 30% too narrow, by our tests."], "structure": {"cell": {"a": 8.522, "b": 5.489, "c": 7.468, "beta": 97.95}, "sites": [["Hg", "2a", 0, 0, 0], ["Ti", "2c", 0, 0, 0.5], ["As", "4i", 0.3324, 0, 0.2895], ["O", "4i", 0.2129, 0, 0.4498], ["O", "4i", 0.2388, 0, 0.0755], ["O", "8j", 0.0497, 0.2511, 0.6883]], "relaxed_in": "r²SCAN", "before_relaxation": {"source": "a calculated one, made by putting other elements into a structure from the Materials Project or the Crystallography Open Database and relaxing it with the learned potential PET-OMat", "space_group": "C2/m", "cell": {"a": 8.744, "b": 5.561, "c": 7.69, "beta": 98.98}, "sites": [["Hg", "2a", 0, 0, 0], ["Ti", "2c", 0, 0, 0.5], ["As", "4i", 0.3279, 0, 0.2925], ["O", "4i", 0.2077, 0, 0.4477], ["O", "4i", 0.2361, 0, 0.0773], ["O", "8j", 0.0542, 0.2506, 0.6847]]}}, "values": {"formation_energy_eV_per_atom": -1.684, "energy_above_hull_meV_per_atom": 0, "cohesive_energy_eV_per_atom": 4.49, "band_gap_eV": 2.8, "gap_is_direct": true, "least_direct_gap_eV": 2.8, "density_g_per_cm3": 5.05, "volume_Å3_per_atom": 14.41, "magnetic_order": "none", "formation_energy_with_spin_orbit_eV_per_atom": -1.682, "band_gap_with_spin_orbit_eV": 2.79, "least_direct_gap_with_spin_orbit_eV": 2.79, "dimensions_of_bonding": 3, "is_polar": false, "nearest_neighbours_Å": {"As–O": 1.68, "Ti–O": 1.9, "Hg–O": 2.03}, "neighbours": {"Hg": "6 O (2 at 2.03 and 4 at 2.79 Å, the nearest two 180° apart)", "Ti": "6 O (2 at 1.90 and 4 at 1.97 Å) [TiO₆ octahedron]", "As": "4 O (2 at 1.68 and 2 at 1.69 Å) [AsO₄ tetrahedron, angles 107 to 115°]", "O1": "1 As at 1.68 Å and 1 Ti at 1.90 Å (As–O–Ti 146°)", "O2": "1 As at 1.68 Å and 1 Hg at 2.03 Å (As–O–Hg 126°)", "O3": "1 As at 1.69 Å, 1 Ti at 1.97 Å (As–O–Ti 134°) and 1 Hg at 2.79 Å"}, "shortest_distances_of_other_pairs_Å": {"Hg–Ti": 3.73}, "lowest_mixture_of_other_formulas": [{"formula": "HgAs2O6", "space_group": "P-31m", "share_of_atoms": 0.75, "formation_energy_eV_per_atom": -1.137, "structure_is_from": "the Materials Project"}, {"formula": "TiO2", "space_group": "I4_1/amd", "share_of_atoms": 0.25, "formation_energy_eV_per_atom": -3.326, "structure_is_from": "the Materials Project"}], "energy_above_that_mixture_meV_per_atom": 0}, "notes_on_the_results": {"notes": ["The formation energy is relative to solid Hg, ω-Ti (lower in r²SCAN than its usual form), black As (not its usual form) and O₂ molecules.", "The TiO₂ in the mixture lies 14 meV per atom below its usual form, which is in space group P4_2/mnm (COD 9001681).", "No moments survive from a start with parallel spins.", "The band gap is direct, at the zone-boundary point k = (1, 0, 0). Here k is in the reciprocal axes of the conventional cell."]}, "run_times": {"relaxation_and_ground_state": ["r²SCAN single point (12 atoms, 48 k-points, spin-polarised): 33 s on 4 vCPUs (AMD EPYC 7R43).", "r²SCAN single point (12 atoms, 240 k-points): 6 s on 16 vCPUs (AMD EPYC).", "r²SCAN relaxation (12 atoms, 48 k-points, 5 steps): 16 s on 4 vCPUs (Intel Xeon Platinum 8175M).", "r²SCAN single point with band energies, 2 runs (12 atoms, 63 k-points): 8 s (bands at 21 k-points) and 22 s (bands at 116 k-points) on 4 vCPUs.", "r²SCAN single point (12 atoms, 36 k-points): 8 s on 4 vCPUs (AMD EPYC).", "r²SCAN+SOC single point with band energies (12 atoms, 36 k-points, bands at 11 k-points): 8 s on 16 vCPUs (Intel Xeon 6975P-C).", "Together these used 9.5 vCPU-minutes."]}}